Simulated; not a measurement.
{"conductor": "Os (hcp)", "boundary": "(30-34)[1-210] symmetric tilt boundary", "disorientation_deg": 72, "series": ["The resistance of grain boundaries in Os (hcp): symmetric tilt about [1-210]", "The resistance of grain boundaries in Os (hcp): twins by 180° about the boundary's normal", "The resistance of the (30-34)[1-210] symmetric tilt boundary in hcp conductors"], "method": "Landauer transmission at zero bias between two semi-infinite perfect crystals, from plane-wave PAW DFT in our DFT code, in r²SCAN, PBEsol, LAK (the meta-GGA of Lebeda, Aschebrock and Kümmel) and PBEsol+SOC (with spin–orbit coupling), all on one structure. The junction's potential comes from a slab of 172 atoms, with about 15 Å or more of each crystal, k-points that span 38 Å or more, a Gaussian smearing of 0.1 eV and no search for lower electronic states. Each crystal's potential comes from a bulk run of its own. The plane waves fade out smoothly around 540 eV in r²SCAN, 330 eV in PBEsol, 570 eV in LAK and 330 eV in PBEsol+SOC. The conductance per area, G, is averaged over the electrons' energies at 300 K, with the atoms at rest, and is summed over 287 inequivalent k-points in r²SCAN, which the program refined. With G₁ and G₂ the perfect crystals' ballistic conductances, the specific resistance is 1/G − (1/G₁ + 1/G₂)/2, a formula that takes the arriving electrons' directions to be randomised. 1 fΩ m² is 10⁻¹⁵ Ω m². In r²SCAN, PBEsol, LAK and PBEsol+SOC we left out the program's second self-consistent run, at 300 K and on refined k-points.", "structure_found_by": "The clean boundary is flat, ordered and at 0 K. 2,500 trials on interatomic potentials, ranked by the learned potential PET-MAD, proposed its forms. r²SCAN relaxed the best in a periodic bicrystal, whose boundaries are about 13 Å apart, and this is the lowest that ended soundly, or the simplest that ties with it. It was then set between two perfect crystals at r²SCAN's lattice, which were held at the offset of that bicrystal's grains, and r²SCAN relaxed the 25 Å between them again, in a slab with about 7 Å or more of each.", "tests": "On 15 ordered grain boundaries in 11 conductors, 25 Å of each crystal in the slab changed the resistance by at most 0.5%. Relaxing a region about 10 Å thicker around each of those boundaries changed its resistance by at most 2%. As a second code, SIESTA with TBtrans repeated 200 of our smaller ordered boundaries in PBEsol, on the same structures and by the same formula. Of those, 95 had a guest, and 183 were drawn at random. It gave no result on 2 more. Our DFT code's whole resistance differed from SIESTA's by a median 1.3%, and by at most 20%.", "lab_check": "This method missed its lab check. As a share of what measured polycrystals show for each boundary crossed, which is itself uncertain by up to twofold, the median resistance of clean coincidence boundaries was about 90% in Al, 20% in Cu and 20% in Ni. Against less certain measurements it was about 50% in Au and 80% in Mo. Aluminium's coherent twin resisted 9 times as much as in its one measurement, in each of two programs. Earlier studies by this method missed too, as real boundaries in bulk metals resisted more than the calculated ones.", "doubts": ["Some of these results are doubtful; see the notes after them."], "results": {"r²SCAN": {"specific_resistance_fOhm_m2": 0.615, "conductance_per_fOhm_m2": 0.7497, "perfect_crystal's_ballistic_conductance_per_fOhm_m2": 1.39, "percent_of_channels_reflected": 46.1, "program's_estimate_of_the_k_sum's_error_in_the_conductance_percent": 0.7}, "PBEsol": {"specific_resistance_fOhm_m2": 0.604, "conductance_per_fOhm_m2": 0.758, "perfect_crystal's_ballistic_conductance_per_fOhm_m2": 1.4, "percent_of_channels_reflected": 45.8, "program's_estimate_of_the_k_sum's_error_in_the_conductance_percent": 0.7}, "LAK": {"specific_resistance_fOhm_m2": 0.66, "conductance_per_fOhm_m2": 0.7144, "perfect_crystal's_ballistic_conductance_per_fOhm_m2": 1.35, "percent_of_channels_reflected": 47.1, "program's_estimate_of_the_k_sum's_error_in_the_conductance_percent": 0.7}, "PBEsol+SOC": {"specific_resistance_fOhm_m2": 0.684, "conductance_per_fOhm_m2": 0.698, "perfect_crystal's_ballistic_conductance_per_fOhm_m2": 1.34, "percent_of_channels_reflected": 47.8, "program's_estimate_of_the_k_sum's_error_in_the_conductance_percent": 0.8}}, "range_across_methods_as_percent_of_their_mean": 12.5, "resistivity_that_one_such_boundary_across_a_line_every_10_nm_would_add_uOhm_cm": {"r²SCAN": 6.15, "PBEsol": 6.04, "LAK": 6.6, "PBEsol+SOC": 6.84}, "copper_calculated_likewise": {"boundary": "Σ5 (210)[001] symmetric tilt boundary", "specific_resistance_fOhm_m2": {"r²SCAN": 0.142, "PBEsol": 0.14, "LAK": 0.146}, "this_boundary's_over_that": {"r²SCAN": 4.3, "PBEsol": 4.3, "LAK": 4.5}}, "the_boundary": {"about": "In r²SCAN, for the clean boundary in the periodic bicrystal. A bond joins atoms within 3.28 Å. An atom is disturbed if its neighbours lie, as a root mean square, over a tenth of the shortest bond from their places in either grain.", "lattice_constants_A": [2.738, 2.738, 4.318], "energy_J_m2": 2.335, "excess_volume_A3_per_A2": 0.27, "repeat's_area_A2": 44.0, "the_boundary's_plane_is": "a mirror", "disturbed_atoms_per_nm2": 22.7, "net_bonds_missing_per_nm2": 13.6, "shortest_distances_A": {"bicrystal": {"Os–Os": 2.34}, "bulk": {"Os–Os": 2.68}}}, "its_electrons": {"method": "r²SCAN", "percent_reflected_at_0.15_eV_below_the_Fermi_level_at_it_and_0.15_eV_above": [47, 46, 45], "least_and_most_Bader_charge_e": {"between_the_crystals": {"Os": [-0.03, 0.02]}, "in_the_lower_crystal": {"Os": 0.0}}}, "structure": {"repeat_in_the_plane_A": [[2.738, 0.0, 0.0], [0.0, 16.054, 0.0]], "lower_crystal": {"fills_the_heights_below_A": 0.774, "vectors_A": [[-2.738, 0.0, 0.0], [0.0, -16.054, 0.0], [1.369, -4.8844, 0.6377]], "atoms_A": [["Os", 0.685, 11.807, 6.195], ["Os", 2.054, 14.016, 5.557]]}, "atoms_between_A": [["Os", 0.685, 2.721, 1.093], ["Os", 0.685, 0.044, 1.086], ["Os", 2.054, 13.883, 1.735], ["Os", 2.054, 11.215, 1.737], ["Os", 0.685, 9.007, 2.376], ["Os", 0.685, 6.338, 2.373], ["Os", 2.054, 4.129, 2.998], ["Os", 2.054, 1.443, 2.993], ["Os", 0.685, 15.279, 3.637], ["Os", 0.685, 12.601, 3.655], ["Os", 2.054, 10.405, 4.298], ["Os", 2.054, 7.748, 4.294], ["Os", 0.685, 5.54, 4.922], ["Os", 0.685, 2.854, 4.895], ["Os", 2.054, 0.63, 5.522], ["Os", 2.054, 13.99, 5.559], ["Os", 0.685, 11.789, 6.235], ["Os", 0.685, 9.15, 6.231], ["Os", 2.054, 4.266, 6.802], ["Os", 2.054, 6.964, 6.847], ["Os", 0.685, 2.035, 7.415], ["Os", 0.685, 15.386, 7.439], ["Os", 2.054, 13.19, 8.128], ["Os", 2.054, 10.534, 8.177], ["Os", 0.685, 5.677, 8.734], ["Os", 0.685, 8.37, 8.816], ["Os", 2.054, 0.773, 9.272], ["Os", 2.054, 3.426, 9.307], ["Os", 0.685, 14.621, 9.998], ["Os", 0.685, 11.889, 10.125], ["Os", 2.054, 7.088, 10.655], ["Os", 2.054, 9.722, 10.98], ["Os", 0.685, 4.836, 11.175], ["Os", 0.685, 2.133, 11.202], ["Os", 2.054, 13.309, 11.805], ["Os", 2.054, -0.037, 11.855], ["Os", 2.054, 3.532, 13.027], ["Os", 2.054, 6.154, 13.027], ["Os", 0.685, 11.167, 13.027], ["Os", 0.685, 8.458, 13.027], ["Os", 2.054, -0.037, 14.199], ["Os", 2.054, 13.309, 14.249], ["Os", 0.685, 2.133, 14.852], ["Os", 0.685, 4.836, 14.879], ["Os", 2.054, 9.722, 15.074], ["Os", 2.054, 7.088, 15.399], ["Os", 0.685, 11.889, 15.929], ["Os", 0.685, 14.621, 16.056], ["Os", 2.054, 3.426, 16.747], ["Os", 2.054, 0.773, 16.781], ["Os", 0.685, 8.37, 17.238], ["Os", 0.685, 5.677, 17.319], ["Os", 2.054, 10.534, 17.877], ["Os", 2.054, 13.19, 17.925], ["Os", 0.685, 15.386, 18.615], ["Os", 0.685, 2.035, 18.639], ["Os", 2.054, 6.964, 19.207], ["Os", 2.054, 4.266, 19.251], ["Os", 0.685, 9.15, 19.823], ["Os", 0.685, 11.789, 19.819], ["Os", 2.054, 13.99, 20.495], ["Os", 2.054, 0.63, 20.532], ["Os", 0.685, 2.854, 21.159], ["Os", 0.685, 5.54, 21.132], ["Os", 2.054, 7.748, 21.76], ["Os", 2.054, 10.405, 21.756], ["Os", 0.685, 12.601, 22.399], ["Os", 0.685, 15.279, 22.417], ["Os", 2.054, 1.443, 23.061], ["Os", 2.054, 4.129, 23.056], ["Os", 0.685, 6.338, 23.681], ["Os", 0.685, 9.007, 23.678], ["Os", 2.054, 11.215, 24.317], ["Os", 2.054, 13.883, 24.319], ["Os", 0.685, 0.044, 24.968], ["Os", 0.685, 2.721, 24.961]], "upper_crystal": {"fills_the_heights_above_A": 25.28, "vectors_A": [[2.738, 0.0, 0.0], [0.0, 16.054, 0.0], [-1.369, 4.8844, 0.6377]], "atoms_A": [["Os", 2.054, 4.247, 19.221], ["Os", 0.685, 2.038, 18.584]]}}, "notes_on_the_results": {"doubts": ["In the transmission's longer slab r²SCAN leaves a force of 0.16 eV/Å on a relaxed atom."]}, "run_times": ["r²SCAN relaxation between two leads, in our DFT code (120 atoms): 378 s on 32 vCPUs (AMD EPYC 9755).", "r²SCAN transmission in our DFT code (172 atoms): 104 s on one H100.", "PBEsol transmission in our DFT code (172 atoms): 85 s on one H100.", "LAK transmission in our DFT code (172 atoms): 123 s on one H100.", "PBEsol+SOC transmission in our DFT code (172 atoms): 347 s on one H100."]}